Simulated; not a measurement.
{"formula": "IrTe7Br7", "space_group": "P-1", "property": "orbital make-up of the electronic states", "method": {"name": "r²SCAN+rVV10, with Löwdin's projections of the states", "program": "our DFT code", "known_error": "In our tests on 61 crystals, our DFT code and VASP agreed within 0.05 eV on a centre and 1 point on a share nine times in ten, but another choice of orbitals often changes a share by 10 to 60% of itself, and typically moves a centre by 0.1 eV, or by 0.3 for an early metal's d and 0.7 for a metal's p."}, "notes": ["Our DFT code projects the states on free atoms' orbitals, made orthogonal by Löwdin's method, and our own script averages over energy, so counts and shares are approximate.", "A shell's centre is the mean energy of the middle 80% of its filled states, over all its element's atoms, and its marks are the means around their 10% and 90% points. Its count includes its share of the bonds, so a formally empty shell has one too.", "Energies are from the valence-band top, and states are counted down to −12 eV, or −17 for Te 5s, Te 5p and Br 4p. A shell may have gaps between its marks, so its centre is a mean and needn't be a level. Weight in a distant band can pull a mark far out, and the centre too.", "The shares of the highest filled and the lowest empty state are means over any states that are degenerate with them. Those within 0.3 eV can differ, since a flatter band nearby can outweigh that state.", "The rest of the states lies in shells that aren't named, such as most elements' outer s, or in no orbital, as between the atoms. Most metals' empty p shells aren't projected on, so their neighbours' counts and shares take in part of that weight.", "These states are calculated without spin–orbit coupling, which would split Br 4p, Ir 5d and Te 5p.", "The remaining notes are on the crystal's structure and ground state.", "With spin–orbit coupling a gap in r²SCAN+rVV10 is usually too narrow, so it needn't be nearer the real one than the gap without."], "caution": "The crystal's structure or ground state is in some doubt; see the notes after the results.", "values": {"filled_shells": {"Ir 5d": {"electrons_per_atom": 8.1, "centre_eV": -2.59, "lower_mark_eV": -4.8, "upper_mark_eV": -1.2}, "Te 5s": {"electrons_per_atom": 1.9, "centre_eV": -11.11, "lower_mark_eV": -13.9, "upper_mark_eV": -5.6}, "Te 5p": {"electrons_per_atom": 3.7, "centre_eV": -3.32, "lower_mark_eV": null, "upper_mark_eV": -0.7}, "Br 4p": {"electrons_per_atom": 5.3, "centre_eV": -2.21, "lower_mark_eV": -4.7, "upper_mark_eV": -0.9}}, "shares_within_0.3_eV_of_the_valence_band_top_percent": {"Te 5p": 61, "Br 4p": 30, "Te 5s": 4, "Ir 5d": 3, "the rest": 2}, "shares_within_0.3_eV_of_the_conduction_band_bottom_percent": {"Te 5p": 70, "Br 4p": 19, "Te 5s": 3, "Ir 5d": 2, "the rest": 6}, "shares_of_the_highest_filled_state_percent": {"Te 5p": 70, "Br 4p": 24, "Te 5s": 3, "Ir 5d": 1, "the rest": 2}, "shares_of_the_lowest_empty_state_percent": {"Te 5p": 73, "Br 4p": 16, "Te 5s": 4, "Ir 5d": 2, "the rest": 6}}, "structure": {"cell": {"a": 9.555, "b": 10.178, "c": 11.763, "alpha": 94.17, "beta": 113.55, "gamma": 112.2}, "sites": [["Ir", "2i", 0.083, 0.1511, 0.1615], ["Te", "2i", 0.0693, 0.7567, 0.7247], ["Te", "2i", 0.0676, 0.3473, 0.0245], ["Te", "2i", 0.0768, 0.9451, 0.2933], ["Te", "2i", 0.2174, 0.0497, 0.0328], ["Te", "2i", 0.2336, 0.2924, 0.8903], ["Te", "2i", 0.251, 0.8412, 0.1909], ["Te", "2i", 0.3869, 0.3401, 0.3456], ["Br", "2i", 0.1134, 0.5356, 0.3208], ["Br", "2i", 0.1442, 0.2693, 0.512], ["Br", "2i", 0.2839, 0.0384, 0.7331], ["Br", "2i", 0.3059, 0.7364, 0.965], ["Br", "2i", 0.3968, 0.6877, 0.7147], ["Br", "2i", 0.4276, 0.5569, 0.2135], ["Br", "2i", 0.4465, 0.1474, 0.4842]], "relaxed_in": "r²SCAN+rVV10", "starting_structure": "a calculated one from the Materials Project"}, "ground_state": {"method": "r²SCAN+rVV10", "program": "our DFT code", "energy_above_hull_meV_per_atom": 4, "magnetic_order": "none"}, "notes_on_the_results": {"notes": ["Part of Te 5p lies far down, among the s bands, which pull its lower mark down to −7.0 eV, so that isn't given as a value.", "The remaining notes are on the crystal's structure and ground state.", "The ground state's band edges weren't searched for again with spin–orbit coupling, so its gap with that may be too wide.", "In our tests on crystals of molecules, so narrow a gap in r²SCAN+rVV10 was typically 25 to 40% narrower than HSE06's."]}, "run_times": {"this_property": ["Our DFT code, r²SCAN+rVV10 single point with density of states (30 atoms, 36 k-points, 252-point k-mesh for the density of states): 7.2 min on 16 vCPUs (Intel Xeon)."]}}